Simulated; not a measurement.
{"formula": "K2Hg(CN)4", "space_group": "Fd-3m", "property": "relaxed structure and ground state", "method": {"name": "PBE+D3", "program": "dft", "in_general": "The crystal is relaxed with density functional theory in a plane-wave PAW code, using PBE+D3, with spin. That is PBE, a GGA functional, with the D3(BJ) correction for dispersion forces. DFT starts from a learned potential's guess (PET-MAD or PET-OMat) where that lies near the starting structure, and from the starting structure too where the guess goes far. A few collinear magnetic orders are tried wherever a moment survives, and the relaxation keeps the starting symmetry unless such an order lowers it. All this is at 0 K, for perfectly ordered crystals, without zero-point energy, spin–orbit coupling or a Hubbard U."}, "values": {"volume_Å3_per_atom": 24.03, "density_g_per_cm3": 2.4, "formation_energy_eV_per_atom": 0.045, "band_gap_eV": 5.84, "least_direct_gap_eV": 5.92, "magnetic_order": "none"}, "structure": {"origin_choice": 2, "cell": {"a": 12.836}, "sites": [["K", "16c", 0, 0, 0], ["Hg", "8b", 0.375, 0.375, 0.375], ["C", "32e", 0.2767, 0.2767, 0.2767], ["N", "32e", 0.2241, 0.2241, 0.2241]], "relaxed_in": "PBE+D3", "starting_structure": "a calculated one from the Materials Project", "before_relaxation": {"space_group": "Fd-3m", "origin_choice": 2, "cell": {"a": 13.026}, "sites": [["K", "16c", 0, 0, 0], ["Hg", "8b", 0.375, 0.375, 0.375], ["C", "32e", 0.2771, 0.2771, 0.2771], ["N", "32e", 0.2251, 0.2251, 0.2251]]}}, "notes_on_the_results": {"notes": ["Relaxed K₂Hg(CN)₄: space group Fd-3m, 22 atoms in the primitive cell, 24.03 Å³ per atom, 2.40 g/cm³", "Neighbours: K has 6 N at 2.91 Å [KN₆ octahedron, angles 76 to 104°]. Hg has 4 C at 2.19 Å [HgC₄ tetrahedron]. C has 1 N at 1.17 Å and 1 Hg at 2.19 Å (N–C–Hg 180°). N has 1 C at 1.17 Å and 3 K at 2.91 Å.", "Formation energy: 0.045 eV per atom, from bcc K (space group Im-3m), bcc Hg (space group Im-3m; PBE+D3 puts this form 10 meV per atom lower than α-Hg), graphite (space group P6_3/mmc) and N₂ molecules.", "Magnetism: no moments survive from a start with parallel spins.", "Band gap (PBE+D3): 5.84 eV, indirect, from X to Γ. The least direct gap is 5.92 eV, at X."]}, "run_times": {"this_calculation": ["The learned potential PET-MAD, first guess at the structure, which DFT may not use (22 atoms): 12 s on 4 vCPUs (Intel Xeon).", "PBE+D3 single point, 2 runs (22 atoms): 7 s (4×4×4 k-mesh) and 9 s (16 k-points, spin-polarised) on 4 vCPUs (AMD EPYC).", "PBE+D3 relaxation (22 atoms, 16 k-points, 6 steps): 13 s on 4 vCPUs (AMD EPYC).", "PBE+D3 single point with band energies, 2 runs (22 atoms, 16 k-points): 9 s (bands at 18 k-points) and 11 s (bands at 22 k-points) on 4 vCPUs (AMD EPYC).", "s-dftd3, D3 dispersion energies at several volumes (22 atoms): 1 s on 4 vCPUs (Intel Xeon).", "Together these used 4.1 vCPU-minutes."]}}